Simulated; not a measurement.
{"formula": "La2Ni4GaP3", "space_group": "P-4m2", "property": "relaxed structure and formation energy", "method": {"name": "r²SCAN", "program": "dft", "known_error": "On compounds other than oxides and halides in our tests, it missed measured formation enthalpies by 0.06 eV per atom and volumes by 1.6% on average. Its competing phases and elements may have used any of our builds. Put on one zero, their energies agreed within 0.13 meV per atom in nine of ten, but about one magnetic run in fifty ended in another state."}, "notes": ["A learned potential took the relaxation's first steps, and DFT finished it. No distortion of lower symmetry was looked for, except any that an order of spins or orbitals brings, so the crystal may be unstable against one.", "The hull is built from a list of measured and predicted phases of these elements, in the same method. Most of those were relaxed by a learned potential and then loosely by DFT, which in a few left the potential's cell as it was.", "In our tests the cohesive energies of 22 transition metals missed by 0.4 eV per atom on average, and a compound carries its elements' errors in proportion.", "The states at the Fermi level are averaged over about 0.1 eV.", "A label such as Ni1 counts that element's sites, in the structure's order.", "Our list of phases has no other structure of this formula, so none was compared."], "values": {"formation_energy_eV_per_atom": -0.974, "energy_above_hull_meV_per_atom": 54, "cohesive_energy_eV_per_atom": 4.92, "band_gap_eV": 0.0, "states_at_fermi_level_per_eV_per_atom": 0.49, "unenhanced_sommerfeld_coefficient_mJ_per_K2_per_mol_of_atoms": 1.16, "density_g_per_cm3": 7.16, "volume_Å3_per_atom": 15.67, "magnetic_order": "none", "dimensions_of_bonding": 3, "is_polar": false, "nearest_neighbours_Å": {"Ni–P": 2.35, "Ni–Ga": 2.36, "La–P": 3.08}, "neighbours": {"La": "6 P (4 at 3.08 and 2 at 3.17 Å), 8 Ni (4 at 3.08 and 4 at 3.12 Å) and 2 Ga at 3.17 Å [1 more P at 3.52 Å]", "Ni1 and Ni2": "4 P at 2.36 Å, 4 Ni at 2.87 Å and 4 La at 3.08 Å [NiP₄ tetrahedron, angles 105 to 119°]", "Ni3": "3 P (1 at 2.35 and 2 at 2.36 Å), 2 Ga at 2.36 Å and 4 La at 3.12 Å", "Ga": "4 Ni at 2.36 Å, 4 P at 2.87 Å and 4 La at 3.17 Å", "P1": "4 Ni at 2.36 Å, 4 Ga at 2.87 Å and 4 La at 3.17 Å", "P2": "5 Ni (1 at 2.35 and 4 at 2.36 Å) and 4 La at 3.08 Å"}, "lowest_mixture_of_other_formulas": [{"formula": "LaNi5P3", "space_group": "Cmcm", "share_of_atoms": 0.45, "formation_energy_eV_per_atom": -0.864, "structure_is_from": "the Materials Project"}, {"formula": "LaP", "space_group": "Fm-3m", "share_of_atoms": 0.289, "formation_energy_eV_per_atom": -1.823, "structure_is_from": "the Materials Project"}, {"formula": "Ni13Ga9", "space_group": "C2/m", "share_of_atoms": 0.244, "formation_energy_eV_per_atom": -0.376, "structure_is_from": "the Materials Project"}, {"formula": "LaNiP", "space_group": "P6_3/mmc", "share_of_atoms": 0.017, "formation_energy_eV_per_atom": -1.277}], "energy_above_that_mixture_meV_per_atom": 54}, "structure": {"cell": {"a": 4.057, "c": 9.522}, "sites": [["La", "2g", 0, 0.5, 0.2438], ["Ni", "1a", 0, 0, 0], ["Ni", "1b", 0.5, 0.5, 0], ["Ni", "2g", 0, 0.5, 0.6271], ["Ga", "1c", 0.5, 0.5, 0.5], ["P", "1d", 0, 0, 0.5], ["P", "2g", 0, 0.5, 0.8742]], "relaxed_in": "r²SCAN", "before_relaxation": {"source": "a calculated one from the Alexandria database", "space_group": "P-4m2", "cell": {"a": 4.065, "c": 9.599}, "sites": [["La", "2g", 0, 0.5, 0.2431], ["Ni", "1a", 0, 0, 0], ["Ni", "1b", 0.5, 0.5, 0], ["Ni", "2g", 0, 0.5, 0.6297], ["Ga", "1c", 0.5, 0.5, 0.5], ["P", "1d", 0, 0, 0.5], ["P", "2g", 0, 0.5, 0.873]]}}, "notes_on_the_results": {"notes": ["Through its 6 P, La shares faces with 2 La, edges with 2 La, 9 Ni and 2 Ga, and corners with 8 La (La–P–La 126 to 137°), 10 Ni and 4 Ga. Through their 4 P, Ni1 and Ni2 each share edges with 4 La and 4 Ni, and corners with 8 La and 8 Ni (Ni–P–Ni 119 to 121°). Through its 3 P, Ni3 shares edges with 5 La and 2 Ga, and corners with 2 La, 10 Ni (Ni–P–Ni 105 to 121°) and 4 Ga. Through its 4 P, Ga shares edges with 4 La, 4 Ni and 4 Ga, and corners with 8 La, 8 Ni and 4 Ga (Ga–P–Ga 180°).", "The formation energy is relative to double hcp La, ferromagnetic fcc Ni, α-Ga and black P (measured enthalpies usually start from red P or else from white P, which lies higher).", "No lower state came from starting with parallel or opposed spins."]}, "run_times": {"relaxation_and_ground_state": ["The learned potential PET-OMat, first guess at the structure, which DFT may not use (10 atoms): 8 s on 4 vCPUs (AMD EPYC).", "r²SCAN single point, 10 runs: from 11 s (10 atoms, 216 k-points, light settings) to 48 s (20 atoms, 98 k-points, spin-polarised, light settings) on 4 vCPUs (AMD EPYC), summing to 3.3 min.", "r²SCAN single point, 2 runs (20 atoms, spin-polarised, light settings): 19 s (108 k-points) and 24 s (128 k-points) on 16 vCPUs (AMD EPYC).", "r²SCAN relaxation (10 atoms, 256 k-points, 5 steps): 27 s on 4 vCPUs (AMD EPYC).", "r²SCAN single point with band energies (10 atoms, 294 k-points, bands at 148 k-points): 17 s on 16 vCPUs (AMD EPYC).", "Together these used 32 vCPU-minutes."]}}